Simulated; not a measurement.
{"formula": "YNi6Si4", "space_group": "P-6m2", "property": "electric field gradients and quadrupole couplings", "method": {"name": "r²SCAN", "program": "our DFT code", "known_error": "In our tests on 74 crystals, 83 quadrupole couplings of various elements lay typically 10% from the measured ones, and within 25% four times in five, though small ones can be far off."}, "notes": ["The gradients are for atoms at rest. Vzz is the tensor's principal value of largest size. A coupling is the size of eQVzz/h, for the isotope's tabulated quadrupole moment Q (Stone, IAEA, INDC(NDS)-0833, 2021). A site's number counts its element's sites in the structure's order."], "caution": "Some of these results are doubtful; see the notes after them.", "values": {"sites": {"Y": {"Vzz_1e21_V_per_m2": -4.36, "asymmetry": 0.0}, "Ni1": {"Vzz_1e21_V_per_m2": -1.99, "asymmetry": 0.24, "Vzz_axis": "at right angles to c", "isotope": "61Ni", "quadrupole_coupling_size_MHz": 7.78, "highest_NQR_line_MHz": 3.93}, "Ni2": {"Vzz_1e21_V_per_m2": -3.97, "asymmetry": 0.33, "Vzz_axis": "at right angles to c", "isotope": "61Ni", "quadrupole_coupling_size_MHz": 15.6, "highest_NQR_line_MHz": 7.93}, "Si1": {"Vzz_1e21_V_per_m2": -1.46, "asymmetry": 0.0}, "Si2": {"Vzz_1e21_V_per_m2": 2.66, "asymmetry": 0.28}}}, "structure": {"cell": {"a": 6.552, "c": 3.681}, "sites": [["Y", "1a", 0, 0, 0], ["Ni", "3j", 0.5352, 0.4648, 0], ["Ni", "3k", 0.2049, 0.7951, 0.5], ["Si", "1c", "1/3", "2/3", 0], ["Si", "3k", 0.8028, 0.1972, 0.5]], "relaxed_in": "r²SCAN", "starting_structure": "a calculated one from the Alexandria database"}, "ground_state": {"method": "r²SCAN", "program": "our DFT code", "energy_above_hull_meV_per_atom": 4, "magnetic_order": "none"}, "notes_on_the_results": {"notes": ["By Löwdin's projections, Ni1's d orbitals hold 8.89 electrons, and dxy + dx²−y² − (dxz + dyz)/2 − dz² is −0.05, with z along the axis of Vzz; Ni2's d orbitals hold 8.89 electrons, and dxy + dx²−y² − (dxz + dyz)/2 − dz² is +0.01, with z along the axis of Vzz. These counts move charge from anions to cations, so they compare only between sites with like neighbours, and to about 0.03 electron. A positive imbalance makes Vzz more positive, but uneven p orbitals, which aren't counted, often outweigh it.", "The gradient at Ni1 and Ni2 is less sure than the known error says. In our repeats of gradients over 0.3 × 10²¹ V/m² that passed our other checks, our DFT code's and VASP's sizes differed by over a quarter at 17 of 48 sites of Ni and 12 of 44 of Ir, against 4% of all others.", "At Y, Si1 and Si2, a coarser mesh of k-points may change the gradient by up to a quarter, or by 0.04 × 10²¹ V/m² where it is small."]}, "run_times": {"this_property": ["Our DFT code, r²SCAN single point with electric field gradients, 2 runs (11 atoms): 42 s (896 k-points) and 64 s (1,700 k-points) on 4 vCPUs (AMD EPYC).", "Our DFT code, r²SCAN single point (11 atoms, 896 k-points): 57 s on 4 vCPUs (AMD EPYC).", "Together these used 11 vCPU-minutes."]}}